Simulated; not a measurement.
{"formula": "Ta5W6Mo", "space_group": "Immm", "property": "electric field gradients and quadrupole couplings", "method": {"name": "r²SCAN", "program": "dft", "known_error": "In our tests on 74 crystals, 83 quadrupole couplings of various elements lay typically 10% from the measured ones, and within 25% four times in five, though small ones can be far off."}, "notes": ["Spin–orbit coupling is left out, which can move the gradients at and beside Ta and W. In our tests it moved some heavy elements' by next to nothing, and Bi's in Bi₂Se₃ by over half."], "caution": "Some of these results are doubtful; see the notes after them.", "values": {"sites": null}, "structure": {"cell": {"a": 4.549, "b": 6.426, "c": 13.633}, "sites": [["Ta", "2a", 0, 0, 0], ["Ta", "4i", 0, 0, 0.3328], ["Ta", "4j", 0.5, 0, 0.1663], ["W", "4h", 0, 0.2462, 0.5], ["W", "8l", 0, 0.2519, 0.1651], ["Mo", "2d", 0.5, 0, 0.5]], "relaxed_in": "r²SCAN", "starting_structure": "a calculated one from the Alexandria database"}, "ground_state": {"method": "r²SCAN", "program": "dft", "energy_above_hull_meV_per_atom": 34, "magnetic_order": "none"}, "notes_on_the_results": {"notes": ["The gradients are for atoms at rest. Vzz is the tensor's principal value of largest size, in 10²¹ V/m², and η its asymmetry. C_Q is the size of eQVzz/h, for ⁹⁵Mo, which has spin 5/2 and Q = −22 mb (Stone, IAEA, INDC(NDS)-0833, 2021). A site's number counts its element's sites in the structure's order. None is given as a value, since a gradient at Mo didn't settle.", "The gradient at Mo didn't settle, since its Vzz of about −0.14 changes by 0.12 on a coarser mesh of k-points.", "Vzz at other sites: Ta1 +3.82, Ta2 −1.70, Ta3 −0.23, W1 −0.82, W2 −1.23. Vzz at Ta3 and W is unsure, since it changes much with the k-points.", "At another element's site that isn't called unsure, a coarser mesh of k-points may change the gradient by up to a quarter, or by 0.04 × 10²¹ V/m² where it is small."]}, "run_times": {"this_property": ["r²SCAN single point with electric field gradients, 2 runs (12 atoms): 12 s (480 k-points) and 17 s (960 k-points) on 16 vCPUs (AMD EPYC)."]}}